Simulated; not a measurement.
{"formula": "NaZr2TiF11", "space_group": "C2/m", "property": "electronic permittivity and Born charges", "method": {"name": "HSE06 perturbation theory, with the ions held, on the structure from r²SCAN+U (U = 1.4 eV on Ti), in its magnetic order", "program": "dft", "known_error": "In our tests of HSE06 on 15 magnetic insulators, beside four in which it gave no value or didn't finish, the electronic permittivity was typically 6% from the measured one, and no crystal's mean error was much over 10%, except in two compounds of Eu, whose values were 20 and 51% too high."}, "notes": ["The indices and the reflectance, at normal incidence, hold well below the gap and above the vibrations, and the polarisability is by Clausius and Mossotti's relation. A single permittivity is a mean over directions, and the single index and the reflectance follow from the mean electronic permittivity. The principal indices are listed lowest first, and the birefringence is their spread.", "Tensors have x along a and y in the plane of a and b, and a Born tensor is that of the atom at its site's listed position, with a row for each direction of the field. An element's sites are numbered in the structure's order.", "The remaining notes are on the crystal's structure and ground state.", "In our tests on five chlorides and bromides, the gap in r²SCAN with a U was up to 1.5 eV too narrow. We have tested no fluoride, whose gap may be several eV too narrow.", "r²SCAN+U can choose the wrong magnetic order, or give one to a crystal that really has none."], "caution": "Some of these results are doubtful; see the notes after them.", "structure": {"cell": {"a": 9.239, "b": 6.81, "c": 7.855, "beta": 116.3}, "sites": [["Na", "2a", 0, 0, 0], ["Zr", "4i", 0.4984, 0, 0.7679], ["Ti", "2c", 0, 0, 0.5], ["F", "2d", 0, 0.5, 0.5], ["F", "4g", 0, 0.3304, 0], ["F", "4i", 0.2531, 0, 0.6478], ["F", "4i", 0.2652, 0, 0.1075], ["F", "8j", 0.0122, 0.2087, 0.3037]], "relaxed_in": "r²SCAN+U (U = 1.4 eV on Ti)", "starting_structure": "a calculated one from the Materials Project"}, "values": {"electronic_permittivity": 2.33, "refractive_index": 1.53, "principal_refractive_indices": [1.496, 1.517, 1.562], "birefringence": 0.066, "reflectance_below_the_gap": 0.043, "electronic_polarisability_Å3_per_formula_unit": 16.2, "electronic_permittivity_tensor": [[2.4, 0, 0.08], [0, 2.3, 0], [0.08, 0, 2.27]], "born_charges_e": [{"site": "Na", "mean": 1.19, "tensor": [[1.21, 0, 0.05], [0, 1.25, 0], [0.07, 0, 1.1]]}, {"site": "Zr", "mean": 4.7, "tensor": [[4.69, 0, -0.16], [0, 4.5, 0], [-0.1, 0, 4.93]]}, {"site": "Ti", "mean": 2.18, "tensor": [[2.21, 0, 0.01], [0, 2.32, 0], [0.07, 0, 2.02]]}, {"site": "F1", "mean": -1.24, "tensor": [[-1.05, 0, 1.01], [0, -0.63, 0], [0.76, 0, -2.04]]}, {"site": "F2", "mean": -1.18, "tensor": [[-0.79, 0, 0.43], [0, -0.94, 0], [0.58, 0, -1.82]]}, {"site": "F3", "mean": -1.17, "tensor": [[-1.97, 0, -0.63], [0, -0.66, 0], [-0.63, 0, -0.87]]}, {"site": "F4", "mean": -1.14, "tensor": [[-1.76, 0, -0.51], [0, -0.66, 0], [-0.59, 0, -0.99]]}, {"site": "F5", "mean": -1.14, "tensor": [[-0.67, -0.28, 0.17], [-0.23, -1.86, 0.54], [0.14, 0.43, -0.89]]}]}, "ground_state": {"method": "r²SCAN+U", "program": "dft", "energy_above_hull_meV_per_atom": 12, "magnetic_order": "ferromagnetic", "kind_of_order_is_decided_in_this_method": false}, "notes_on_the_results": {"notes": ["Where the gap without exact exchange is narrow or closed, as it is here, HSE06's electronic permittivity can be far off.", "The structure's stability wasn't tested in HSE06. In r²SCAN+U a vibration at Γ is imaginary, at 43i cm⁻¹.", "The remaining notes are on the crystal's structure and ground state.", "The magnetic order is undecided, since the lowest states are too close to rank with confidence.", "The gap depends on the order: in r²SCAN+U and on the same k-points, another state, with opposed spins and no net moment, has a gap that is 0.08 eV wider."]}, "run_times": {"this_property": ["HSE06 single point (15 atoms, 45 k-points, spin-polarised): 3.0 min on 16 vCPUs (AMD EPYC).", "HSE06 DFPT permittivity and Born charges with their ground state (15 atoms, 45 k-points, further k-points of its own for the field's response, spin-polarised): 5.2 min on 32 vCPUs (AMD EPYC).", "Together these used 3.6 vCPU-hours."]}}